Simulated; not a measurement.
{"formula": "YPtIn", "space_group": "P-62m", "property": "Raman spectrum", "method": {"name": "harmonic modes at Γ, from force constants by perturbation theory in r²SCAN", "program": "The DFT code, with our own scripts for the modes and their symmetries", "known_error": "In our tests on 8 metals, half of 23 measured Raman lines were met within 2.1%, but three were 13 to 15% off."}, "notes": ["The lines' areas aren't calculated.", "The k-points can move a metal's low modes far: in our tests a denser mesh raised one by half in one metal, and made a large imaginary one real in another.", "The values leave out spin–orbit coupling."], "caution": "Some of these results are doubtful; see the notes after them.", "values": {"lines_allowed_by_symmetry": 10, "strongest_line_cm-1": null, "strongest_line_percent_of_area": null, "strongest_line_efficiency_1e-9_per_cm_per_sr": null, "total_efficiency_1e-9_per_cm_per_sr": null, "lines": [{"frequency_cm-1": 72, "symmetry": "E′", "kinetic_energy_and_motion": "Pt 74%, In 21%"}, {"frequency_cm-1": 90, "symmetry": "E′", "kinetic_energy_and_motion": "Pt 90%"}, {"frequency_cm-1": 105, "symmetry": "A1′", "kinetic_energy_and_motion": "Y 58%, In 42%"}, {"frequency_cm-1": 111, "symmetry": "E″", "kinetic_energy_and_motion": "In 57%, Y 43%"}, {"frequency_cm-1": 113, "symmetry": "E′", "kinetic_energy_and_motion": "Pt 54%, Y 23%, In 23%"}, {"frequency_cm-1": 117, "symmetry": "E′", "kinetic_energy_and_motion": "Y 78%"}, {"frequency_cm-1": 127, "symmetry": "E″", "kinetic_energy_and_motion": "Y 57%, In 43%"}, {"frequency_cm-1": 147, "symmetry": "E′", "kinetic_energy_and_motion": "In 71%, Pt 21%"}, {"frequency_cm-1": 164, "symmetry": "E′", "kinetic_energy_and_motion": "Y 57%, In 42%"}, {"frequency_cm-1": 184, "symmetry": "A1′", "kinetic_energy_and_motion": "In 58%, Y 42%"}], "optical_modes_by_where_symmetry_allows_them": {"Raman": "2A1′ + 2E″", "infrared": "3A2″", "Raman and infrared": "6E′", "neither Raman nor infrared": "A1″ + 2A2′"}}, "structure": {"cell": {"a": 7.642, "c": 3.858}, "sites": [["Y", "3f", 0.4067, 0, 0], ["Pt", "1a", 0, 0, 0], ["Pt", "2d", "1/3", "2/3", 0.5], ["In", "3g", 0.7404, 0, 0.5]], "relaxed_in": "r²SCAN", "starting_structure": "a calculated one from the Materials Project"}, "ground_state": {"method": "r²SCAN", "program": "dft", "energy_above_hull_meV_per_atom": 0, "magnetic_order": "none"}, "notes_on_the_results": {"notes": ["In r²SCAN the crystal has no gap, so any laser would be in resonance.", "A separate calculation of its harmonic spectrum, by frozen waves, found no imaginary mode at its own wavevectors.", "The remaining notes are on the crystal's structure and ground state.", "Learned potentials relaxed some other structures of this formula and put them higher, and DFT didn't calculate them, so one may still be lower."]}, "run_times": {"this_property": ["r²SCAN DFPT Γ-point phonons with their ground state (9 atoms, 637 k-points): 15 min on 16 vCPUs (AMD EPYC)."]}}